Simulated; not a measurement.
{"formula": "Y3ScRh", "space_group": "C2/m", "property": "orbital make-up of the electronic states", "method": {"name": "r²SCAN, with Löwdin's projections of the states", "program": "our DFT code", "known_error": "In our tests on 61 crystals, our DFT code and VASP agreed within 0.05 eV on a centre and 1 point on a share nine times in ten, but another choice of orbitals often changes a share by 10 to 60% of itself, and typically moves a centre by 0.1 eV, or by 0.3 for an early metal's d and 0.7 for a metal's p."}, "notes": ["Our DFT code projects the states on free atoms' orbitals, made orthogonal by Löwdin's method, and our own script averages over energy, so counts and shares are approximate.", "A shell's centre is the mean energy of the middle 80% of its filled states, over all its element's atoms, and its marks are the means around their 10% and 90% points. Its count includes its share of the bonds, so a formally empty shell has one too.", "Energies are from the Fermi level, and states are counted down to −12 eV, or −17 for Y 4d and Sc 3d. A shell may have gaps between its marks, so its centre is a mean and needn't be a level. Weight in a distant band can pull a mark far out, and the centre too.", "Densities of states are of both spins, and are converged to about 5%, except beside narrow peaks and in dips. Those at the Fermi level are averaged over about 0.1 eV, so beside a steep edge they take in its tail.", "The rest of the states lies in shells that aren't named, such as most elements' outer s, or in no orbital, as between the atoms. Most metals' empty p shells aren't projected on, so their neighbours' counts and shares take in part of that weight.", "The d shells of Y and Sc are wide enough to take in part of the neighbours' states, so their weight in the filled states and at the Fermi level can be too high."], "caution": "The crystal's structure or ground state is in some doubt; see the notes after the results.", "values": {"filled_shells": {"Y 4d": {"electrons_per_atom": 2.0, "centre_eV": -1.41, "lower_mark_eV": -3.3, "upper_mark_eV": -0.2}, "Sc 3d": {"electrons_per_atom": 1.7, "centre_eV": -1.41, "lower_mark_eV": -3.3, "upper_mark_eV": -0.2}, "Rh 4d": {"electrons_per_atom": 8.4, "centre_eV": -3.12, "lower_mark_eV": -3.5, "upper_mark_eV": -2.4}}, "states_at_the_fermi_level_per_eV_per_atom": 1.01, "mean_states_per_eV_per_atom_in_ranges_from_the_fermi_level": {"−1.5 to 0 eV": 0.85, "−0.3 to 0 eV": 0.98, "0 to 0.3 eV": 0.94, "0 to 1.5 eV": 1.21}, "shares_at_the_fermi_level_percent": {"Y 4d": 59, "Sc 3d": 22, "Rh 4d": 2, "the rest": 16}, "states_at_the_fermi_level_per_eV_per_atom_of_its_element": {"Y 4d": 0.99, "Sc 3d": 1.11, "Rh 4d": 0.12}}, "structure": {"cell": {"a": 11.469, "b": 8.584, "c": 8.005, "beta": 134.08}, "sites": [["Y", "4i", 0.0517, 0, 0.2649], ["Y", "8j", 0.2422, 0.3013, 0.2054], ["Sc", "4i", 0.4513, 0, 0.6501], ["Rh", "4i", 0.2574, 0, 0.1392]], "relaxed_in": "r²SCAN", "starting_structure": "a calculated one from the Alexandria database"}, "ground_state": {"method": "r²SCAN", "program": "our DFT code", "energy_above_hull_meV_per_atom": 73, "magnetic_order": "ferromagnetic", "kind_of_order_is_decided_in_this_method": false}, "notes_on_the_results": {"notes": ["Within 1.5 eV of the Fermi level the density of states, per eV and atom and averaged over about 0.1 eV, is highest (1.50) at +1.05 eV. Within 1.5 eV of the Fermi level it is lowest (0.69) at −0.80 eV.", "The remaining notes are on the crystal's structure and ground state.", "The magnetic order is undecided, since a rougher run with opposed spins, which are slight within the atomic spheres, ended near or below parallel spins and wasn't followed up. DFT often gives a metal weak moments that the real one lacks, so this one's may not be real."]}, "run_times": {"this_property": ["Our DFT code, r²SCAN single point with density of states (10 atoms, 6×6×6 k-mesh, 12×12×12 k-mesh for the density of states, spin-polarised): 1.8 min on 16 vCPUs (AMD EPYC)."]}}